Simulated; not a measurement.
{"formula": "Fe2PtGe", "space_group": "P4/mmm", "property": "magnetic moments under pressure", "method": {"name": "r²SCAN, from cells of slightly less and more volume with the shape and atoms relaxed, at 0 K", "program": "dft", "known_error": "In our tests of r²SCAN on three strongly magnetic metals, the net moment's fall with pressure was within 12% of the measured one in two of them, but three times too small in YFe₂, and in 29 crystals whose d ln m/d ln V was 1 or more, another meta-GGA found no magnetic order in half, and typically differed by a factor of two in the rest."}, "notes": ["The values leave out spin–orbit coupling.", "The remaining notes are on the crystal's structure and ground state.", "r²SCAN puts the magnetic metals Cr, Fe and Co too low in energy beside many of their compounds, so one that has been made can seem unstable, most of all where that element is among its competing phases.", "r²SCAN can give a metal moments that are too large, or that the real one lacks, and can choose the wrong order."], "structure": {"cell": {"a": 3.687, "c": 4.001}, "sites": [["Fe", "2e", 0, 0.5, 0.5], ["Pt", "1a", 0, 0, 0], ["Ge", "1c", 0.5, 0.5, 0]], "relaxed_in": "r²SCAN", "starting_structure": "a calculated one from the Alexandria database"}, "values": {"log_moment_slope_with_log_volume": 0.67, "hydrostatic_bulk_modulus_GPa": 169}, "ground_state": {"method": "r²SCAN", "program": "dft", "energy_above_hull_meV_per_atom": 86, "magnetic_order": "ferromagnetic"}, "notes_on_the_results": {"notes": ["With 2% less and more volume (steps of 0.02 in ln V), and the shape and atoms relaxed, in the same magnetic order, the pressure changes by +3.54 and −3.23 GPa, which is a bulk modulus of 169 GPa. Each 1% of volume changes a by 0.33% and c by 0.33%.", "The integral of the spin density's size, which is 1.64 μB per atom, changes by −1.39% when squeezed and by +1.29% when stretched, so d ln m/d ln V is 0.67. The net moment changes by −0.093 and +0.087 μB per formula unit."]}, "run_times": {"this_property": ["r²SCAN relaxation in a fixed cell, 7 runs (4 atoms, 3,718 k-points, spin-polarised, 1 step): 11 to 26 s each on 16 vCPUs (Intel Xeon), summing to 1.8 min."]}}